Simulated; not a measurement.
{"formula": "MnNi5Te", "space_group": "P4/mmm", "property": "plasma frequency and Fermi velocity", "method": {"name": "r²SCAN", "program": "The DFT code and BoltzTraP2 26.3.1", "known_error": "In our tests on 28 metals, its plasma frequencies missed the measured ones by 13% in the median and were mostly too high, most of all in the magnets Fe and FeSn, at 1.7 and 2.6 times the measured."}, "notes": ["BoltzTraP2 interpolated the bands from 1330 irreducible k-points. The sums over the Fermi surface are at 300 K, without spin–orbit coupling. The plasma frequency is Drude's, unscreened. All electrons are taken to have one mean free path λ, which isn't calculated. Correlations that make electrons heavier are left out.", "These are the figures of the magnetic order that is given, and can change much with that order.", "The remaining notes are on the crystal's structure and ground state.", "r²SCAN can give a metal moments that are too large, or that the real one lacks, and can choose the wrong order."], "caution": "The crystal's structure or ground state is in some doubt; see the notes after the results.", "values": {"plasma_frequency_eV": 3.59, "rms_fermi_velocity_1e5_m_per_s": 3.45, "resistivity_times_mean_free_path_1e-16_ohm_m2": 16.7, "lowest_plasma_frequency_eV": 3.57, "highest_plasma_frequency_eV": 3.62, "resistivity_times_mean_free_path_along_best_axis_1e-16_ohm_m2": 15.8, "resistivity_times_mean_free_path_along_worst_axis_1e-16_ohm_m2": 18.5, "spin_polarisation_of_current_percent": 68}, "structure": {"cell": {"a": 3.602, "c": 7.137}, "sites": [["Mn", "1a", 0, 0, 0], ["Ni", "1c", 0.5, 0.5, 0], ["Ni", "4i", 0, 0.5, 0.2444], ["Te", "1d", 0.5, 0.5, 0.5]], "relaxed_in": "r²SCAN", "starting_structure": "a calculated one from the Alexandria database"}, "ground_state": {"method": "r²SCAN", "program": "dft", "energy_above_hull_meV_per_atom": 108, "magnetic_order": "ferromagnetic", "kind_of_order_is_decided_in_this_method": false}, "notes_on_the_results": {"notes": ["The plasma frequency is 3.57 eV in the ab plane and 3.62 along c, with a root mean square of 3.59.", "The resistivity times λ is 15.8 × 10⁻¹⁶ Ω m² in the ab plane and 18.5 along c, with a harmonic mean of 16.7.", "The mean plasma frequency is 3.29 eV for the majority spin and 1.43 eV for the minority spin, which add in squares. In these sums the two spins have 0.21 and 0.33 states per eV and atom, with root-mean-square velocities of 5.09 and 1.75 × 10⁵ m/s. With one relaxation time, the current's spin polarisation is 68%, in favour of the majority spin.", "The remaining notes are on the crystal's structure and ground state.", "The magnetic order is undecided, since the lowest states are too close to rank with confidence."]}, "run_times": {"this_property": ["r²SCAN single point with band energies, 9 runs (7 atoms, 968 k-points, spin-polarised): from 12 s (bands at 216 k-points) to 36 s (bands at 320 k-points) on 16 vCPUs, summing to 3.0 min.", "BoltzTraP2, band interpolation and Boltzmann transport, 4 runs (7 atoms, 11 bands): from 9 s (90 irreducible k-points) to 21 s (1,330 irreducible k-points) on 4 vCPUs (Intel Xeon), summing to 52 s.", "Together these used 52 vCPU-minutes."]}}